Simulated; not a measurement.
{"formula": "Ag2CdO4", "space_group": "I4_1/a", "property": "point defect", "of": {"defect": "interstitial Cd"}, "method": {"name": "HSE06 supercell at one k-point, with the atoms held where r²SCAN left them after a search in PBEsol, and corrected for its size", "program": "VASP 6.6.1, with our DFT code for the band gap and the permittivities, and pydefect 0.10.1 for the correction", "known_error": "This sort of defect wasn't checked systematically, but donors' levels deeper than 0.1 eV were 0.3 eV from measured ones on average, and anion vacancies' 0.5 eV."}, "notes": ["Charges from +2 to 0 were calculated, in a supercell of 70 atoms whose images lie 10.0 Å apart. There, at one mean-value k-point, away from Γ, VASP relaxed seven defect structures with PBEsol, and then, with r²SCAN, the best at each charge that the defect held. A relaxation stops, often at its first step in the second functional, once it is predicted to gain under 4 meV more in the first or 8 meV in the second, and that gain is counted. One that runs out of steps may have up to 50 meV left. The size correction (after Kumagai and Oba) uses a static permittivity of 11.9 to 16.8 by axis.", "The remaining notes are on the crystal's structure and ground state.", "The gap of an oxide of Zn, Cd, In or tetravalent Sn in r²SCAN is often half the real one."], "caution": "Some of these results are doubtful; see the notes after them.", "values": {"host_band_gap_eV": 2.15, "stable_charges": [2, 0], "further_charges_may_be_stable": true, "transition_levels": [{"charges": "+2/0", "above_valence_band_eV": 1.5, "below_conduction_band_eV": 0.65}]}, "structure": {"origin_choice": 2, "cell": {"a": 5.874, "c": 10.033}, "sites": [["Ag", "8c", 0, 0, 0], ["Cd", "4b", 0, 0.25, 0.625], ["O", "16f", 0.1541, 0.0503, 0.8245]], "relaxed_in": "r²SCAN", "starting_structure": "a guess, made by putting other elements into another crystal's structure, and relaxing or resizing it with learned potentials"}, "ground_state": {"method": "r²SCAN", "program": "our DFT code", "energy_above_hull_meV_per_atom": 0, "magnetic_order": "none"}, "notes_on_the_results": {"notes": ["VASP then ran HSE06 on four of the defect's structures and on the perfect cell, with the atoms held. Those are the states that were stable in r²SCAN or might become so, and the hybrid hasn't tested any other charge. The valence-band top is the perfect cell's highest level, moved by r²SCAN's step from its k-point to the true top, and the gap of 2.2 eV is HSE06's by our DFT code.", "As the Fermi level rises through the gap, the defect's charge goes from +2 to 0. (+2/0) lies 1.50 eV above the valence-band top and 0.65 eV below the conduction-band bottom. It takes more than one electron at once (negative U), and there the charge +1 lies 0.17 eV higher. No negative state was found to be stable in the gap.", "Counting from the valence-band top, the study from r²SCAN's energies, in the same gap, has (+2/0) at 1.58 eV.", "At a charge of +2, it has 4 O at 2.07 to 2.48 Å, and one Cd atom has moved 0.9 Å away from it. At a charge of 0, it has 5 O at 2.12 to 2.54 Å, and one Ag atom has moved 2.2 Å away from it.", "No run was made at a negative charge, since the search stops where PBEsol shows no level of the defect's own for more electrons, so such a state isn't ruled out.", "Only its likeliest places were calculated, so a lower one may have been missed. At a charge of 0 it has pushed one Ag so far that it may have taken that atom's site, and left that atom as the interstitial. The two may then cost less apart. Only the nearest neighbours are listed, so longer bonds may be left out."]}, "run_times": {"this_property": ["Our DFT code, r²SCAN single point (14 atoms, 4×4×4 k-mesh): 5 s on 4 vCPUs (AMD EPYC).", "Our DFT code, HSE06 single point with band energies (14 atoms, 5×5×5 k-mesh, bands at 2 k-points): 81 s on 16 vCPUs (AMD EPYC).", "Our DFT code, r²SCAN single point with band energies (14 atoms, 5×5×5 k-mesh, bands at 4 k-points): 9 s on 4 vCPUs (AMD EPYC).", "Our DFT code, r²SCAN DFPT Γ-point phonons, permittivity and Born charges with their ground state (14 atoms, 128 k-points, further k-points of its own for the field's response): 59 s on 16 vCPUs (AMD EPYC).", "pydefect, finite-size charge corrections, 17 runs: 2 to 4 s each on 4 vCPUs, summing to 47 s.", "Its runs, timed or not, include those on the perfect crystal, and the semilocal search for the defect's structures."]}}